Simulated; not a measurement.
{"formula": "La2SeCl2", "space_group": "R-3m", "property": "band gap", "method": {"name": "HSE06, without phonons or spin–orbit coupling", "program": "dft", "known_error": "In our tests HSE06 closed several narrow gaps, of up to 0.3 eV, and an optical one of 0.75 eV. A zero can also be false where the real crystal has a lower symmetry."}, "notes": ["The calculation keeps the crystal's symmetry, so it could miss a gap that needs orbitals or charges to order, or atoms to pair."], "structure": {"cell": {"a": 4.229, "c": 28.15}, "sites": [["La", "6c", 0, 0, 0.3931], ["Se", "3a", 0, 0, 0], ["Cl", "6c", 0, 0, 0.2148]], "relaxed_in": "r²SCAN+rVV10", "starting_structure": "a calculated one from the Open Quantum Materials Database"}, "values": {"band_gap_eV": 0.0}, "ground_state": {"method": "r²SCAN+rVV10", "program": "dft", "energy_above_hull_meV_per_atom": 35, "band_gap_eV": 0.0, "magnetic_order": "none"}, "run_times": {"this_property": ["HSE06 single point with band energies (5 atoms, 100 k-points, bands at 9 k-points): 18 s on 16 vCPUs (Intel Xeon)."]}}